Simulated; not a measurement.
{"formula": "C14H18BrNO3", "space_group": "P-1", "property": "band gap", "method": {"name": "HSE06, without phonons or spin–orbit coupling, but for the values that name the coupling", "program": "dft", "known_error": ""}, "notes": ["Coordinates of k are in the reciprocal axes of the conventional cell."], "values": {"band_gap_eV": 3.52, "gap_type": "indirect", "valence_top_at": "zone-boundary point k = (0.5, 0.5, 0.5)", "conduction_bottom_at": "zone-boundary point k = (0, 0.5, 0)", "least_direct_gap_eV": 3.56, "least_direct_gap_at": "zone-boundary point k = (0.5, 0.5, 0)", "band_gap_with_spin_orbit_eV": 3.52}, "structure": {"cell": {"a": 6.687, "b": 9.94, "c": 11.245, "alpha": 87.18, "beta": 79.14, "gamma": 72.99}, "sites": [["C", "2i", 0.0275, 0.3801, 0.3891], ["C", "2i", 0.0462, 0.2664, 0.301], ["C", "2i", 0.0783, 0.3079, 0.8538], ["C", "2i", 0.0695, 0.7572, 0.88], ["C", "2i", 0.125, 0.7326, 0.0974], ["C", "2i", 0.2085, 0.8587, 0.3116], ["C", "2i", 0.2182, 0.6857, 0.9653], ["C", "2i", 0.2405, 0.9064, 0.4185], ["C", "2i", 0.3118, 0.7195, 0.2723], ["C", "2i", 0.3717, 0.8162, 0.4881], ["C", "2i", 0.4289, 0.7222, 0.9276], ["C", "2i", 0.427, 0.8694, 0.9503], ["C", "2i", 0.4466, 0.6306, 0.3441], ["C", "2i", 0.4759, 0.6782, 0.4514], ["H", "2i", -0.0163, 0.1827, 0.3442], ["H", "2i", 0.0477, 0.422, 0.8567], ["H", "2i", 0.0984, 0.4602, 0.3457], ["H", "2i", 0.0906, 0.8468, 0.1005], ["H", "2i", 0.1103, 0.3332, 0.4627], ["H", "2i", 0.1382, 0.2733, 0.7597], ["H", "2i", 0.1054, 0.9317, 0.2588], ["H", "2i", 0.1385, 0.5701, 0.5713], ["H", "2i", 0.2028, 0.2588, 0.906], ["H", "2i", 0.1636, 1.0143, 0.4474], ["H", "2i", 0.2095, 0.2212, 0.2555], ["H", "2i", 0.2541, 0.5717, 0.9565], ["H", "2i", 0.2843, 0.9464, 0.9294], ["H", "2i", 0.3514, 0.562, 0.1543], ["H", "2i", 0.4218, 0.8812, 0.0472], ["H", "2i", 0.4215, 0.3919, 0.4938], ["H", "2i", 0.4283, 0.1106, 0.0991], ["H", "2i", 0.4692, 0.4766, 0.6864], ["O", "2i", 0.0415, 0.1218, 0.109], ["O", "2i", 0.0809, 0.6714, 0.7902], ["O", "2i", 0.4097, 0.3666, 0.1176], ["N", "2i", 0.2953, 0.6684, 0.1642], ["Br", "2i", 0.4079, 0.8844, 0.6357]], "relaxed_in": "r²SCAN+rVV10", "starting_structure": "a measured one from the Crystallography Open Database"}, "ground_state": {"method": "r²SCAN+rVV10", "program": "dft", "energy_above_hull_meV_per_atom": 197, "band_gap_eV": 2.6, "magnetic_order": "none"}, "notes_on_the_results": {"notes": ["Spin–orbit coupling doesn't change the gap in r²SCAN on this structure, and so is taken not to change HSE06's.", "The remaining notes are on the crystal's structure and ground state.", "Its volume ends 9% smaller than in the measured structure from which it began. The calculation leaves out thermal and zero-point expansion."]}, "run_times": {"this_property": ["HSE06 single point with band energies (74 atoms, 16 k-points, bands at 4 k-points): 70 s on 32 vCPUs (Intel Xeon).", "r²SCAN single point, 2 runs (74 atoms): 6 s (16 k-points) and 55 s (60 k-points) on 16 vCPUs.", "r²SCAN single point with band energies, 3 runs (74 atoms, 16 k-points): from 7 s (bands at 15 k-points) to 21 s (bands at 37 k-points) on 16 vCPUs, summing to 47 s.", "r²SCAN+SOC single point with band energies (74 atoms, 16 k-points, with a search for the band edges over many further k-points): 23 s on 16 vCPUs (AMD EPYC).", "Together these used 72 vCPU-minutes.", "Of these, the runs added for a study of the band edges with spin–orbit coupling (methods run: r²SCAN, r²SCAN+SOC) used 35 vCPU-minutes.", "A calculation may also rest on runs that weren't added for it."]}}